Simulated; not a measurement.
{"formula": "AlTi4N3", "space_group": "P6_3/mmc", "property": "relaxed structure and ground state", "method": {"name": "r²SCAN+D4", "program": "dft", "in_general": "The crystal is relaxed with density functional theory in a plane-wave PAW code, using r²SCAN+D4, with spin. That is r²SCAN, a meta-GGA functional, with the D4 correction for dispersion forces. DFT starts from a learned potential's guess (PET-MAD or PET-OMat) where that lies near the starting structure, and from the starting structure too where the guess goes far. A few collinear magnetic orders are tried wherever a moment survives, and the relaxation keeps the starting symmetry unless such an order lowers it. All this is at 0 K, for perfectly ordered crystals, without zero-point energy, spin–orbit coupling or a Hubbard U. D4 adds an attraction between pairs of atoms, whose strength goes by their elements, their numbers of neighbours and their estimated charges, and a term for triples. For many elements the pairs' strength can change abruptly with the number of neighbours, which put steps of up to 40 meV per atom in the energies of their measured crystals as we scaled the cells. Such steps turned up with Be, Na, Mg, K, Ca, Cr, Mn, Fe, Co, Ni, Rb, Sr, Tc, Ru, Pd, In, Sn, Cs, Ba, Eu, Re, Os, Tl and Pb, though seldom with some of them. Smaller ones, of up to about 7 meV per atom, also turned up with some of the other elements, most often Mo and W."}, "structure": {"cell": {"a": 2.972, "c": 23.335}, "sites": [["Al", "2c", "1/3", "2/3", 0.25], ["Ti", "4e", 0, 0, 0.1545], ["Ti", "4f", "1/3", "2/3", 0.0539], ["N", "2a", 0, 0, 0], ["N", "4f", "1/3", "2/3", 0.6052]], "relaxed_in": "r²SCAN+D4", "starting_structure": "a measured one from the Crystallography Open Database", "before_relaxation": {"space_group": "P6_3/mmc", "cell": {"a": 2.991, "c": 23.396}, "sites": [["Al", "2c", "1/3", "2/3", 0.25], ["Ti", "4e", 0, 0, 0.1547], ["Ti", "4f", "1/3", "2/3", 0.0542], ["N", "2a", 0, 0, 0], ["N", "4f", "1/3", "2/3", 0.605]]}}, "values": {"volume_Å3_per_atom": 11.16, "density_g_per_cm3": 4.85, "formation_energy_eV_per_atom": -1.703, "band_gap_eV": 0.0, "magnetic_order": "none"}, "measured": ["Measured at an unlisted temperature: a = 2.991 Å and c = 23.396 Å (Rawn et al., Materials Research Bulletin 35, 1785, 2000; COD 1526338). The relaxed volume is 1.5% smaller. In the measured cell, the relaxed fractional coordinates put every atom within 0.01 Å of its measured place."], "notes_on_the_results": {"notes": ["Relaxed AlTi₄N₃: space group P6_3/mmc, 16 atoms in the primitive cell, 11.16 Å³ per atom, 4.85 g/cm³", "Neighbours: Al has 6 Ti at 2.81 Å and 6 Al at 2.97 Å [anticuboctahedron]. Ti1 has 3 N at 2.06 Å, 3 Al at 2.81 Å and 9 Ti (3 at 2.91 and 6 at 2.97 Å). Ti2 has 6 N (3 at 2.09 and 3 at 2.13 Å) and 12 Ti (3 at 2.91, 6 at 2.97 and 3 at 3.04 Å) [TiN₆ octahedron]. N1 has 6 Ti at 2.13 Å. N2 has 6 Ti (3 at 2.06 and 3 at 2.09 Å).", "Formation energy: −1.703 eV per atom, from fcc Al (space group Fm-3m), ω-Ti (space group P6/mmm; r²SCAN+D4 puts this form 18 meV per atom lower than hcp Ti) and N₂ molecules.", "Magnetism: no moments. No lower state came from starting with parallel spins.", "Band gap (r²SCAN+D4): none, as the valence and conduction bands overlap, by at least 0.35 eV. The density of states at the Fermi level, averaged over about 0.1 eV, is 0.15 per eV per atom."]}, "run_times": {"this_calculation": ["r²SCAN+D4 single point, 4 runs (16 atoms): from 7 s (288 k-points, light settings) to 53 s (288 k-points, spin-polarised, light settings) on 4 vCPUs, summing to 91 s.", "r²SCAN+D4 single point (16 atoms, 867 k-points): 4 s on 16 vCPUs (AMD EPYC).", "r²SCAN+D4 relaxation (16 atoms, 294 k-points, 6 steps): 16 s on 16 vCPUs (AMD EPYC).", "r²SCAN+D4 single point with band energies, 2 runs (16 atoms, 338 k-points): 7 s (bands at 122 k-points) and 12 s (bands at 363 k-points) on 16 vCPUs (AMD EPYC).", "r²SCAN+D4 single point with band energies, 2 runs (16 atoms, 338 k-points): 11 s (bands at 14 k-points) and 12 s (bands at 24 k-points) on 4 vCPUs (AMD EPYC).", "Together these used 18 vCPU-minutes."]}}